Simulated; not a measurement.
{"formula": "CoIn2NpO8", "space_group": "C2/m", "property": "orbital make-up of the electronic states", "method": {"name": "r²SCAN+U (U = 2.3 eV on Co and 1 eV on Np), with Löwdin's projections of the states", "program": "dft", "known_error": "We haven't tested it with a U on an f shell, and without a U another choice of orbitals often changes a share by 10 to 60% of itself, and typically moves a centre by 0.1 eV, or by 0.3 for an early metal's d and 0.7 for a metal's p."}, "notes": ["The DFT code projects the states on free atoms' orbitals, made orthogonal by Löwdin's method, and our own script averages over energy, so counts and shares are approximate.", "A shell's centre is the mean energy of the middle 80% of its filled states, over all its element's atoms, and its marks are the means around their 10% and 90% points. Its count includes its share of the bonds, so a formally empty shell has one too.", "What a shell has below the lowest energy that is counted, as in the 2s bands of N, O and F, is left out, so its count can be short.", "Energies are from the valence-band top, and states are counted down to −12 eV, or −17 for In 5s. A shell may have gaps between its marks, so its centre is a mean and needn't be a level. Weight in a distant band can pull a mark far out, and the centre too.", "The U lowers the filled states of the shell that it acts on and raises the empty ones, so these figures depend on its size.", "In reality the 5f states of Np are much changed by spin–orbit coupling and by correlation, which are left out, so their figures are only a rough guide.", "The shares of the highest filled and the lowest empty state are means over any states that are degenerate with them. Those within 0.3 eV can differ, since a flatter band nearby can outweigh that state.", "The rest of the states lies in shells that aren't named, such as most elements' outer s, or in no orbital, as between the atoms. Most metals' empty p shells aren't projected on, so their neighbours' counts and shares take in part of that weight.", "The d shell of Np is wide enough to take in part of the neighbours' states, so its weight in the filled states can be too high.", "These states are calculated without spin–orbit coupling, which would split In 5p.", "The remaining notes are on the crystal's structure and ground state.", "In our tests on oxides, the gap in r²SCAN with a U missed measured ones by 0.5 eV on average, and was about as often too wide as too narrow.", "With spin–orbit coupling a gap in r²SCAN+U is usually too narrow, so it needn't be nearer the real one than the gap without.", "r²SCAN+U can choose the wrong magnetic order, or give one to a crystal that really has none."], "caution": "The crystal's structure or ground state is in some doubt; see the notes after the results.", "values": {"filled_shells": {"Co 3d": {"electrons_per_atom": 7.0, "centre_eV": -3.18, "lower_mark_eV": -5.4, "upper_mark_eV": -0.8}, "In 5s": {"electrons_per_atom": 0.5, "centre_eV": -5.23, "lower_mark_eV": -8.5, "upper_mark_eV": -2.3}, "In 5p": {"electrons_per_atom": 0.7, "centre_eV": -3.58, "lower_mark_eV": -5.3, "upper_mark_eV": -1.1}, "Np 6d": {"electrons_per_atom": 1.7, "centre_eV": -4.26, "lower_mark_eV": -5.8, "upper_mark_eV": -2.4}, "Np 5f": {"electrons_per_atom": 3.5, "centre_eV": -2.74, "lower_mark_eV": -4.4, "upper_mark_eV": -1.1}, "O 2p": {"electrons_per_atom": 4.7, "centre_eV": -2.73, "lower_mark_eV": -5.1, "upper_mark_eV": -0.7}}, "shares_within_0.3_eV_of_the_valence_band_top_percent": {"O 2p": 72, "Co 3d": 23, "Np 5f": 2, "In 5p": 1, "the rest": 2}, "shares_within_0.3_eV_of_the_conduction_band_bottom_percent": {"Np 5f": 90, "O 2p": 5, "Co 3d": 4, "the rest": 1}, "shares_of_the_highest_filled_state_percent": {"O 2p": 64, "Co 3d": 33, "In 5p": 1, "the rest": 2}, "shares_of_the_lowest_empty_state_percent": {"Np 5f": 99}}, "structure": {"cell": {"a": 7.079, "b": 6.611, "c": 6.539, "beta": 95.6}, "sites": [["Co", "2a", 0, 0, 0], ["In", "4i", 0.4703, 0, 0.2326], ["Np", "2c", 0, 0, 0.5], ["O", "4g", 0, 0.2846, 0], ["O", "4h", 0, 0.305, 0.5], ["O", "4i", 0.1683, 0, 0.2409], ["O", "4i", 0.1986, 0, 0.711]], "relaxed_in": "r²SCAN+U (U = 2.3 eV on Co and 1 eV on Np)", "starting_structure": "a calculated one from the Alexandria database"}, "ground_state": {"method": "r²SCAN+U", "program": "dft", "energy_above_hull_meV_per_atom": 120, "magnetic_order": "antiferromagnetic", "kind_of_order_is_decided_in_this_method": false}, "notes_on_the_results": {"notes": ["The remaining notes are on the crystal's structure and ground state.", "The magnetic order is undecided, since the lowest states are too close to rank with confidence.", "The gap depends on the order: in r²SCAN+U and on the same k-points, another state, with a net moment of 2.0 μB per formula unit, has a gap that is 0.12 eV narrower.", "The electrons with a U may settle in several states, and this is the lowest that a search found in this cell."]}, "run_times": {"this_property": ["r²SCAN+U single point with density of states (24 atoms, 100 k-points, 648-point k-mesh for the density of states, spin-polarised): 3.9 min on 16 vCPUs (Intel Xeon)."]}}